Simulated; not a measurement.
{"formula": "Mn2Rh2O7", "space_group": "Fd-3m", "property": "magnetocrystalline anisotropy and orbital moments", "method": {"name": "r²SCAN with spin–orbit coupling, by second variation with a local stand-in for r²SCAN's exchange–correlation kernel in the spins' response", "program": "dft", "known_error": "On 20 ferromagnetic metals in our tests, given their measured structures and orders, it had the measured easy direction for 15 and the anisotropy constant within a factor of two for 10, but another order can reverse its sign."}, "notes": ["The finest k-mesh has 216 points, with 132 empty bands and a smearing of 0.1 eV.", "In the calculated order, spins are opposed in all of the Mn–Rh pairs at 3.45 Å and in none of the Rh–Rh pairs at 3.45 Å. The real crystal's pattern can be another.", "An element's sites are numbered as they come in the structure.", "The remaining notes are on the crystal's structure and ground state.", "r²SCAN+U can choose the wrong magnetic order, or give one to a crystal that really has none."], "caution": "The crystal's structure or ground state is in some doubt; see the notes after the results.", "values": {"anisotropy_constant_MJ_per_m3": null}, "structure": {"origin_choice": 2, "cell": {"a": 9.756}, "sites": [["Mn", "16c", 0, 0, 0], ["Rh", "16d", 0.5, 0.5, 0.5], ["O", "8a", 0.125, 0.125, 0.125], ["O", "48f", 0.4092, 0.125, 0.125]], "relaxed_in": "r²SCAN+U (U = 1.7 eV on Mn)", "starting_structure": "a calculated one from the Alexandria database"}, "ground_state": {"method": "r²SCAN+U", "program": "dft", "energy_above_hull_meV_per_atom": 152, "magnetic_order": "ferrimagnetic"}, "notes_on_the_results": {"notes": ["None of the figures below is given as a value, since it is an oxide or a halide that comes out as a metal, which is often false and then spoils the anisotropy.", "Spin–orbit coupling is added to the collinear state by second variation. In r²SCAN the spin moments within atomic spheres are Mn 3.82, Rh −0.59, O1 −0.15, O2 −0.15 μB. This calculation leaves out the U, so its moments and gap differ from the ground state's. The net spin moment gives μ₀M = 0.60 T.", "Orbital moments within atomic spheres, in second variation, with the spins along a, and positive where parallel to the atom's spin: Mn −0.005; Rh 0.049; O2 0.007 μB.", "The remaining notes are on the crystal's structure and ground state.", "The crystal comes out as a metal with its U, which suits insulators: a U favours moments, and an order of charges or orbitals that would open a gap can be missed.", "The ground state leaves out spin–orbit coupling, which is strong on Rh, and can change or remove the moments, and with them the order and any gap."]}, "run_times": {"this_property": ["r²SCAN single point with force-theorem magnetic anisotropy (22 atoms, 6×6×6 k-mesh, spin-polarised): 38 s on 16 vCPUs (AMD EPYC)."]}}